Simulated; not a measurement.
{"formula": "Sr(NO2)2·H2O", "space_group": "P2_1", "property": "orbital make-up of the electronic states", "method": {"name": "r²SCAN, with Löwdin's projections of the states", "program": "our DFT code", "known_error": "In our tests on 61 crystals, our DFT code and VASP agreed within 0.05 eV on a centre and 1 point on a share nine times in ten, but another choice of orbitals often changes a share by 10 to 60% of itself, and typically moves a centre by 0.1 eV, or by 0.3 for an early metal's d and 0.7 for a metal's p."}, "notes": ["Our DFT code projects the states on free atoms' orbitals, made orthogonal by Löwdin's method, and our own script averages over energy, so counts and shares are approximate.", "A shell's centre is the mean energy of the middle 80% of its filled states, over all its element's atoms, and its marks are the means around their 10% and 90% points. Its count includes its share of the bonds, so a formally empty shell has one too.", "What a shell has below the lowest energy that is counted, as in the 2s bands of N, O and F, is left out, so its count can be short.", "Energies are from the valence-band top, and states are counted down to −12 eV. A shell may have gaps between its marks, so its centre is a mean and needn't be a level. Weight in a distant band can pull a mark far out, and the centre too.", "The shares of the highest filled and the lowest empty state are means over any states that are degenerate with them. Those within 0.3 eV can differ, since a flatter band nearby can outweigh that state.", "The rest of the states lies in shells that aren't named, such as most elements' outer s, or in no orbital, as between the atoms. Most metals' empty p shells aren't projected on, so their neighbours' counts and shares take in part of that weight.", "The empty d shell of Sr is projected on for the shares, and not for the counts.", "The d shell of Sr is wide enough to take in part of the neighbours' states, so its weight in the filled states can be too high.", "The remaining notes are on the crystal's structure and ground state.", "The gap in r²SCAN is typically 20 to 30% too narrow, by our tests."], "values": {"filled_shells": {"N 2p": {"electrons_per_atom": 2.5, "centre_eV": -6.05, "lower_mark_eV": -7.4, "upper_mark_eV": -0.6}, "H 1s": {"electrons_per_atom": 0.4, "centre_eV": -7.32, "lower_mark_eV": -8.5, "upper_mark_eV": -4.2}, "O 2p": {"electrons_per_atom": 4.6, "centre_eV": -4.06, "lower_mark_eV": -8.3, "upper_mark_eV": -1.0}}, "shares_within_0.3_eV_of_the_valence_band_top_percent": {"O 2p": 59, "N 2p": 23, "H 1s": 2, "Sr 4d": 1, "the rest": 16}, "shares_within_0.3_eV_of_the_conduction_band_bottom_percent": {"N 2p": 49, "O 2p": 44, "Sr 4d": 4, "the rest": 2}, "shares_of_the_highest_filled_state_percent": {"O 2p": 59, "N 2p": 23, "H 1s": 1, "Sr 4d": 1, "the rest": 16}, "shares_of_the_lowest_empty_state_percent": {"N 2p": 47, "O 2p": 42, "Sr 4d": 7, "the rest": 2}}, "structure": {"cell": {"a": 4.488, "b": 8.905, "c": 12.54, "beta": 99.05}, "sites": [["Sr", "2a", 0.0706, 0, 0.4301], ["Sr", "2a", 0.1216, 0.7769, 0.0786], ["N", "2a", -0.0054, 0.6831, 0.8099], ["N", "2a", 0.422, 0.3786, 0.7653], ["N", "2a", 0.4719, 0.0145, 0.0027], ["N", "2a", 0.4735, 0.7614, 0.4828], ["H", "2a", 0.0896, 0.5695, 0.2823], ["H", "2a", 0.151, 0.8845, 0.672], ["H", "2a", 0.1525, 0.4698, 0.1905], ["H", "2a", 0.3999, 0.0093, 0.6843], ["O", "2a", 0.0017, 0.7113, 0.7122], ["O", "2a", 0.0293, 0.7962, 0.8705], ["O", "2a", 0.1455, 0.3467, 0.7573], ["O", "2a", 0.205, 0.9815, 0.6427], ["O", "2a", 0.2251, 0.5622, 0.2286], ["O", "2a", 0.246, 0.2766, 0.5094], ["O", "2a", 0.2526, 0.4932, 0.9955], ["O", "2a", 0.3797, 0.1393, 0.9633], ["O", "2a", 0.3914, 0.6323, 0.5054], ["O", "2a", 0.4873, 0.4603, 0.6919]], "relaxed_in": "r²SCAN", "starting_structure": "a calculated one from the Materials Project"}, "ground_state": {"method": "r²SCAN", "program": "our DFT code", "energy_above_hull_meV_per_atom": 103, "magnetic_order": "none"}, "run_times": {"this_property": ["Our DFT code, r²SCAN single point with density of states, 2 runs (40 atoms, 54 k-points, 455-point k-mesh for the density of states): 2.6 to 5.2 min each on 16 vCPUs.", "Of these, the runs added for the analysis of the shells (methods run: r²SCAN) used 42 vCPU-minutes.", "Of these, the runs added for the analysis of the band edges (methods run: r²SCAN) used 84 vCPU-minutes.", "A calculation may also rest on runs that weren't added for it."]}}